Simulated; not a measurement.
{"formula": "YZrIrO6", "space_group": "P-31c", "property": "altermagnetism and spin splitting", "method": {"name": "r²SCAN", "program": "dft", "known_error": "Its classing of a given order agreed with a second analysis for all 137 antiferromagnets in our tests, so it is as sure as the calculated order and structure."}, "notes": ["The values leave out spin–orbit coupling.", "The remaining notes are on the crystal's structure and ground state.", "The magnetic orders were compared without spin–orbit coupling, which is strong on Ir, and can change which is lowest.", "r²SCAN can choose the wrong magnetic order, or give one to a crystal that really has none."], "caution": "The crystal's structure or ground state is in some doubt; see the notes after the results.", "values": {"is_altermagnet": false, "largest_spin_moment_within_a_sphere_μB": 0.81}, "structure": {"cell": {"a": 5.265, "c": 9.784}, "sites": [["Y", "2b", 0, 0, 0], ["Zr", "2c", "1/3", "2/3", 0.25], ["Ir", "2d", "2/3", "1/3", 0.25], ["O", "12i", 0.0187, 0.3609, 0.6371]], "relaxed_in": "r²SCAN", "starting_structure": "a calculated one from the Alexandria database"}, "ground_state": {"method": "r²SCAN", "program": "dft", "energy_above_hull_meV_per_atom": 103, "magnetic_order": "antiferromagnetic"}, "notes_on_the_results": {"notes": ["In the calculated order, spins are parallel out to 5.27 Å, and opposed in all of the Ir–Ir pairs at 5.76 Å and in all at 7.80 Å. The real crystal's pattern can be another.", "It isn't an altermagnet, since an inversion takes one spin's atoms to the other's, which makes the two spins' bands the same at every k-point. None of the orders that were searched is one.", "The remaining notes are on the crystal's structure and ground state.", "A distortion to a lower symmetry strains the crystal by up to 0.7% and shifts atoms by up to 0.08 Å, which is averaged out in the structure that is given.", "Without a U, the gap in r²SCAN of a compound with moments on an open d shell can be several times too narrow.", "By the formula's charges, its Ir has four 5d electrons, and in an octahedron spin–orbit coupling usually leaves such an ion with no moment (J = 0). So the real crystal may well have no moments on Ir, and no order of them. In our tests K₂OsBr₆ and Ba₂YIrO₆ kept their moments even with the coupling, though both are really non-magnetic (Warzanowski et al., doi:10.1103/PhysRevB.108.125120, 2023; and Hammerath et al., arXiv:1707.06027, 2017)."]}}